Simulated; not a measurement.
{"material": "amorphous SiO₂/largely crystalline HfO₂ with an oxide layer of 75% Ge and 25% Pr", "family": "dipole layers between amorphous silica and largely crystalline hafnia", "design": {"dopant": "Ge", "codopant": "Pr", "share": 25}, "added_cations_1e14_per_cm2": {"Ge": 5.44, "Pr": 1.81}, "method": "Learned potentials made this structure. NEP89 quenched the two films, and PET-MAD relaxed them, and then, with every mass set to 25 u, melted the middle of the stack at 5000 K, held it at 3200 K for 4.5 ps, cooled it to 1400 K in 9 ps and then to 100 K, and relaxed it. r²SCAN in our DFT code at 500 eV (PAW, Γ point, dipole correction) then relaxed it for up to 12 steps, towards 0.12 eV/Å. Atoms tagged 0 stayed where the potentials put them, and those tagged 2 moved as one body. The undoped stacks' and crystalline oxides' values were calculated beforehand in our DFT code, with the same PAW files. A threshold shift is the vacuum step of a blank, which is the same stack with a layer of HfO₂, less this stack's. The learned potential is poor for open 4f shells, so it melted La in place of Pr, and only the DFT relaxation tells the two apart. There Pr is trivalent, with its 4f electrons held in the core, so their levels are left out of the gap.", "check_against_measurements": "This method missed its check: for six elements, differences between mean shifts were 0.32 V off, where 0.25 was allowed and predicting no change gives 0.44. That supports a large change's direction, and not its size. The other quantities are unchecked. No measured shift was compared for Ge. No measured shift was compared for Pr.", "limits": "There is no silicon channel, gate metal or fixed charge, and the layer was put at the interface by hand. The potentials have no explicit long-range electrostatics. PET-MAD's energies favour large dipoles more than r²SCAN's do, so it probably exaggerates differences between layers. The slab's free faces can set its gap. The melt's height is fixed by an assumed volume for each oxide, which the added thickness mostly repeats.", "note": "This is one small glass. Its step scatters from glass to glass by 0.6 to 1.2 V, depending on the layer, so only the mean of many is a prediction. A state's shares are as our DFT code divides it among the atoms, and another division would give other shares.", "caution": "Some of these results are doubtful; see the notes after them.", "zero_of_the_shifts": "The blank only adds HfO₂ to HfO₂, which should shift nothing, yet its vacuum step lies 0.26 ± 0.05 V from that of the stack with no layer, for an unknown cause. So the zero of these shifts is unsure by about that much, and those from the blank were mostly more negative than the measured ones. This layer's mean shift is negative from the blank and positive from the stack with no layer, so the calculation doesn't show which way it moves a threshold.", "threshold_shift_of_all_cells_V": {"mean": -0.194, "standard_error": 0.071, "cells": 126, "mean_from_the_stack_with_no_layer": 0.079}, "r2SCAN": {"vacuum_step_hafnia_less_silica_eV": -3.505, "slab_gap_eV": 1.872, "highest_filled_state_shares": {"O": 0.95, "Si": 0.05, "Hf": 0.0, "Ge": 0.0, "Pr": 0.0}, "lowest_empty_state_shares": {"O": 0.58, "Si": 0.01, "Hf": 0.07, "Ge": 0.33, "Pr": 0.01}, "threshold_shift_V": 1.86, "largest_force_left_eV_per_angstrom": 0.104, "dopants": {"Ge": {"effective_coordination_number": 3.86, "oxygen_bond_angstrom": 1.757, "share_of_its_oxygens_on_Si": 0.22, "share_of_its_oxygens_on_Hf": 0.44}, "Pr": {"effective_coordination_number": 4.27, "oxygen_bond_angstrom": 2.316, "share_of_its_oxygens_on_Si": 0.38, "share_of_its_oxygens_on_Hf": 0.25}}, "Si_O_Si_bridges": 45, "oxygens_on_one_Si": 7, "O_O_bonds": 0}, "structure_from_the_learned_potentials": {"cell_angstrom": [10.5, 10.5, 29.0], "elements": "O Si Si O O Si Si O O Si O O Si O O O O O Si O O O O O O O O O Si O O Si O O O Si Si O O O Si O O O Si O O Si O O Si Si Si O Si O O O O Si O O Si Si Si O Si Si O O O O O O Hf O Hf Hf O O O O Hf Hf O Hf O O O O O O Hf Hf O O Hf Hf O O Hf O O Hf Hf O O O O Hf Hf O O Hf O O Hf O O O O O Hf O O Hf O Hf O Hf O O O O Hf O O O Hf O O O O Hf Ge O Pr O O Ge O O O O O Ge Ge O O O Pr O O Ge Ge O O", "tags": "01110100000101101000111101010101000000001111011110100011100101011101100111221122212122111222121122112212222111121121112212121211122222121122112111111111111111111111111", "positions_angstrom": [[0.079, 10.281, 7.555], [8.768, 3.691, 11.188], [8.902, 6.592, 12.134], [1.028, 3.383, 9.674], [1.404, 2.57, 7.352], [6.909, 3.809, 8.856], [5.028, 10.358, 6.92], [2.867, 2.865, 5.241], [10.083, 4.404, 7.575], [9.795, 4.608, 5.964], [2.537, 8.238, 8.324], [8.353, 3.634, 9.603], [1.362, 2.436, 5.73], [9.364, 9.502, 11.55], [3.849, 9.877, 10.7], [9.0, 10.304, 5.396], [7.948, 7.43, 11.101], [5.268, 10.115, 8.499], [1.043, 3.939, 8.151], [8.203, 4.44, 5.612], [8.506, 9.277, 9.152], [5.832, 5.409, 11.346], [8.002, 9.659, 15.126], [0.621, 9.378, 9.797], [4.459, 1.349, 6.616], [6.263, 1.306, 14.291], [0.972, 0.906, 5.34], [5.328, 7.73, 9.852], [0.024, 10.211, 5.918], [0.783, 3.002, 16.233], [4.045, 9.175, 6.387], [5.899, 3.739, 11.461], [6.815, 3.069, 7.396], [0.403, 8.743, 5.397], [2.076, 5.134, 7.757], [9.358, 0.05, 8.608], [3.682, 5.298, 7.978], [0.218, 3.483, 5.203], [10.279, 6.094, 5.514], [7.656, 1.917, 5.277], [5.484, 6.111, 9.91], [1.607, 9.181, 12.139], [9.291, 5.176, 11.525], [1.743, 1.177, 11.064], [0.621, 7.326, 6.137], [4.013, 5.497, 9.533], [7.411, 3.421, 12.053], [5.224, 9.372, 9.96], [6.584, 9.721, 10.838], [2.228, 7.192, 5.926], [0.293, 8.528, 11.317], [4.264, 2.882, 6.088], [7.805, 0.562, 6.142], [8.265, 0.832, 7.687], [7.653, 8.412, 16.04], [5.851, 3.16, 9.92], [6.528, 5.425, 8.815], [6.435, 10.212, 6.137], [4.238, 3.925, 7.345], [2.618, 10.417, 11.644], [4.31, 6.599, 7.225], [0.794, 7.167, 10.344], [3.308, 7.849, 6.935], [0.479, 2.044, 10.47], [1.053, 8.031, 8.973], [9.934, 1.18, 9.604], [7.058, 3.302, 5.825], [8.066, 9.024, 10.701], [2.212, 3.574, 13.712], [5.545, 3.432, 5.208], [0.199, 7.421, 7.721], [9.977, 2.688, 11.595], [9.68, 7.048, 20.153], [8.86, 2.262, 18.722], [4.172, 3.78, 22.271], [0.29, 3.782, 23.746], [5.748, 9.114, 19.687], [3.11, 7.318, 18.436], [5.588, 5.534, 21.788], [3.058, 5.529, 21.983], [2.732, 0.278, 23.794], [6.816, 0.368, 19.424], [6.836, 2.029, 23.372], [0.615, 5.452, 19.697], [8.309, 5.53, 21.983], [6.837, 9.028, 23.372], [3.231, 0.278, 16.144], [1.625, 0.41, 19.514], [0.651, 5.629, 15.265], [7.981, 7.278, 23.795], [5.541, 3.782, 23.743], [5.585, 2.032, 21.786], [3.27, 3.871, 18.329], [1.587, 9.027, 23.373], [6.876, 3.69, 19.835], [9.843, 3.916, 20.228], [1.587, 5.528, 23.374], [4.173, 7.28, 22.272], [7.307, 8.848, 17.589], [0.76, 0.192, 14.867], [1.586, 2.029, 23.371], [0.291, 0.282, 23.745], [3.428, 7.13, 16.122], [9.424, 3.78, 22.271], [9.423, 7.281, 22.272], [0.29, 7.284, 23.748], [0.336, 2.033, 21.788], [6.532, 7.342, 15.534], [9.636, 0.251, 20.148], [8.498, 7.237, 18.591], [5.901, 5.552, 19.705], [3.059, 9.028, 21.983], [7.533, 1.27, 16.866], [7.586, 3.541, 17.901], [7.982, 0.278, 23.794], [1.616, 3.474, 19.359], [8.55, 0.224, 18.284], [4.361, 3.951, 20.058], [2.731, 7.276, 23.796], [3.058, 2.031, 21.982], [6.954, 7.42, 19.874], [8.308, 9.03, 21.983], [3.135, 0.033, 18.076], [2.733, 3.779, 23.797], [3.221, 4.237, 16.159], [9.422, 0.28, 22.27], [4.476, 8.976, 18.168], [5.471, 2.035, 19.616], [4.64, 5.62, 17.927], [4.172, 0.28, 22.27], [5.54, 0.284, 23.744], [0.338, 5.534, 21.789], [8.309, 2.031, 21.982], [5.54, 7.283, 23.747], [0.658, 9.129, 19.669], [0.337, 9.033, 21.787], [1.694, 7.344, 19.934], [8.994, 7.411, 16.278], [6.837, 5.528, 23.373], [5.587, 9.033, 21.788], [4.429, 7.198, 20.074], [2.086, 5.576, 18.219], [7.983, 3.778, 23.796], [0.179, 2.062, 19.658], [4.333, 5.682, 16.128], [9.633, 8.938, 18.396], [2.295, 9.229, 14.702], [7.306, 5.574, 18.171], [5.545, 4.972, 15.03], [1.611, 4.114, 15.155], [10.411, 0.838, 17.466], [8.009, 6.281, 13.501], [4.785, 3.142, 12.39], [9.897, 5.647, 17.945], [3.704, 1.935, 18.443], [7.649, 0.936, 15.137], [9.721, 5.772, 16.209], [1.888, 8.864, 17.915], [5.749, 3.002, 17.74], [3.263, 0.222, 13.114], [4.14, 2.105, 14.187], [8.258, 4.802, 15.8], [4.414, 0.204, 20.137], [0.048, 1.414, 15.81], [7.078, 5.807, 14.827], [10.21, 7.442, 12.555], [9.12, 1.86, 14.872]]}, "structure_after_r2SCAN": {"cell_angstrom": [10.5, 10.5, 29.0], "elements": "O Si Si O O Si Si O O Si O O Si O O O O O Si O O O O O O O O O Si O O Si O O O Si Si O O O Si O O O Si O O Si O O Si Si Si O Si O O O O Si O O Si Si Si O Si Si O O O O O O Hf O Hf Hf O O O O Hf Hf O Hf O O O O O O Hf Hf O O Hf Hf O O Hf O O Hf Hf O O O O Hf Hf O O Hf O O Hf O O O O O Hf O O Hf O Hf O Hf O O O O Hf O O O Hf O O O O Hf Ge O Pr O O Ge O O O O O Ge Ge O O O Pr O O Ge Ge O O", "tags": "01110100000101101000111101010101000000001111011110100011100101011101100111221122212122111222121122112212222111121121112212121211122222121122112111111111111111111111111", "positions_angstrom": [[0.079, 10.281, 7.555], [8.696, 3.684, 11.23], [8.86, 6.638, 12.121], [0.99, 3.406, 9.682], [1.404, 2.57, 7.352], [6.906, 3.833, 8.839], [5.028, 10.358, 6.92], [2.867, 2.865, 5.241], [10.083, 4.404, 7.575], [9.795, 4.608, 5.964], [2.537, 8.238, 8.324], [8.328, 3.679, 9.638], [1.362, 2.436, 5.73], [9.343, 9.504, 11.528], [3.827, 9.876, 10.692], [9.0, 10.304, 5.396], [7.956, 7.43, 11.023], [5.268, 10.115, 8.499], [1.043, 3.939, 8.151], [8.203, 4.44, 5.612], [8.506, 9.268, 9.131], [5.868, 5.455, 11.324], [7.778, 10.127, 15.057], [0.64, 9.385, 9.795], [4.459, 1.349, 6.616], [5.894, 1.661, 14.24], [0.972, 0.906, 5.34], [5.316, 7.744, 9.842], [0.024, 10.211, 5.918], [0.535, 3.346, 16.094], [4.045, 9.175, 6.387], [5.84, 3.782, 11.418], [6.815, 3.069, 7.396], [0.403, 8.743, 5.397], [2.076, 5.134, 7.757], [9.358, 0.05, 8.608], [3.682, 5.298, 7.978], [0.218, 3.483, 5.203], [10.279, 6.094, 5.514], [7.656, 1.917, 5.277], [5.492, 6.13, 9.878], [1.563, 9.218, 12.142], [9.196, 5.153, 11.683], [1.706, 1.208, 11.032], [0.621, 7.326, 6.137], [4.021, 5.501, 9.534], [7.314, 3.38, 12.055], [5.213, 9.378, 9.947], [6.569, 9.721, 10.835], [2.228, 7.192, 5.926], [0.266, 8.532, 11.29], [4.264, 2.882, 6.088], [7.805, 0.562, 6.142], [8.265, 0.832, 7.687], [7.347, 8.834, 15.864], [5.824, 3.197, 9.885], [6.53, 5.451, 8.784], [6.435, 10.212, 6.137], [4.238, 3.925, 7.345], [2.572, 10.436, 11.572], [4.31, 6.599, 7.225], [0.778, 7.172, 10.344], [3.308, 7.849, 6.935], [0.426, 2.077, 10.461], [1.054, 8.027, 8.966], [9.899, 1.182, 9.616], [7.058, 3.302, 5.825], [8.052, 9.034, 10.668], [1.907, 3.874, 13.564], [5.545, 3.432, 5.208], [0.199, 7.421, 7.721], [9.921, 2.685, 11.605], [9.317, 7.488, 19.995], [8.488, 2.692, 18.602], [3.807, 4.217, 22.108], [-0.075, 4.22, 23.582], [5.389, 9.541, 19.516], [2.744, 7.75, 18.3], [5.222, 5.972, 21.625], [2.692, 5.967, 21.82], [2.366, 0.716, 23.631], [6.433, 0.804, 19.223], [6.47, 2.466, 23.208], [0.254, 5.876, 19.53], [7.944, 5.968, 21.82], [6.471, 9.466, 23.209], [2.934, 0.694, 16.004], [1.251, 0.841, 19.372], [0.302, 5.966, 15.131], [7.616, 7.716, 23.632], [5.176, 4.22, 23.58], [5.219, 2.47, 21.623], [2.914, 4.288, 18.151], [1.222, 9.465, 23.21], [6.497, 4.105, 19.683], [9.488, 4.354, 20.077], [1.221, 5.966, 23.211], [3.808, 7.718, 22.11], [6.935, 9.239, 17.408], [0.448, 0.525, 14.754], [1.221, 2.466, 23.208], [-0.075, 0.72, 23.582], [3.075, 7.58, 15.94], [9.058, 4.217, 22.108], [9.057, 7.719, 22.109], [-0.076, 7.722, 23.584], [-0.03, 2.471, 21.625], [6.25, 7.783, 15.272], [9.262, 0.678, 19.987], [8.133, 7.656, 18.428], [5.543, 5.974, 19.538], [2.694, 9.466, 21.82], [7.225, 1.791, 16.708], [7.223, 3.949, 17.727], [7.616, 0.716, 23.631], [1.245, 3.901, 19.175], [8.185, 0.667, 18.103], [3.982, 4.403, 19.895], [2.366, 7.714, 23.633], [2.693, 2.469, 21.819], [6.591, 7.859, 19.717], [7.943, 9.468, 21.82], [2.778, 0.458, 17.911], [2.367, 4.216, 23.634], [2.877, 4.686, 15.997], [9.057, 0.718, 22.107], [4.113, 9.401, 18.012], [5.101, 2.465, 19.452], [4.29, 6.08, 17.752], [3.806, 0.718, 22.108], [5.174, 0.722, 23.581], [-0.028, 5.972, 21.626], [7.943, 2.468, 21.818], [5.174, 7.72, 23.584], [0.28, 9.566, 19.495], [-0.029, 9.47, 21.624], [1.33, 7.786, 19.783], [8.662, 7.806, 16.137], [6.472, 5.966, 23.21], [5.222, 9.47, 21.626], [4.064, 7.634, 19.925], [1.747, 6.005, 18.088], [7.617, 4.216, 23.633], [-0.181, 2.488, 19.48], [3.98, 6.124, 15.958], [9.254, 9.371, 18.232], [2.017, 9.512, 14.609], [6.955, 5.987, 18.048], [5.196, 5.423, 14.872], [1.286, 4.473, 14.977], [10.055, 1.278, 17.334], [7.936, 6.541, 13.515], [4.604, 3.302, 12.255], [9.559, 6.076, 17.793], [3.325, 2.354, 18.315], [7.353, 1.396, 14.98], [9.361, 6.157, 16.049], [1.524, 9.299, 17.761], [5.362, 3.449, 17.594], [3.169, 0.321, 13.052], [3.749, 2.339, 13.997], [7.877, 5.166, 15.758], [4.054, 0.626, 19.989], [-0.246, 1.782, 15.65], [6.764, 6.186, 14.678], [10.183, 7.464, 12.538], [8.844, 2.282, 14.706]]}, "notes_on_the_results": {"known_limit": "Where our DFT code holds a lanthanide's 4f shell in the core, it uses pslibrary's PAW files with an added f projector. That projector was set by agreement with VASP, so a repeat in VASP isn't wholly independent. "}, "run_times": ["melt and quench of 2 cells with the learned potential PET-MAD, 64 runs (167 atoms): 2,354 to 7,652 s each on 4 vCPUs (AMD EPYC, Intel Xeon).", "r²SCAN relaxation in our DFT code, 128 runs (167 atoms): 115 to 1,089 s each on 16 vCPUs (AMD EPYC, Intel Xeon).", "HSE06 single point in our DFT code, 4 runs (167 atoms): 449 to 905 s each on 16 vCPUs (AMD EPYC, Intel Xeon)."]}